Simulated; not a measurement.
{"formula": "HgBeS2", "space_group": "I-42d", "property": "piezoelectric response", "method": {"name": "r²SCAN, from the Berry phases and stresses of strained cells, the Born charges and the vibrations at Γ, at 0 K", "program": "dft", "known_error": "In our tests of r²SCAN on three crystals like wurtzite, d₃₃ was 2 to 20% from the measured one, and a soft crystal's coefficients, or those whose electrons' and atoms' parts largely cancel, can be much further off."}, "notes": ["The coefficients are the independent ones of one domain, in Voigt's notation, with x along a and y in the plane of a and b. e is for a held strain, and d for a free crystal.", "The values leave out spin–orbit coupling.", "The remaining notes are on the crystal's structure and ground state.", "The gap in r²SCAN is typically 20 to 30% too narrow, by our tests."], "caution": "Some of these results are doubtful; see the notes after them.", "values": {"largest_longitudinal_e_C_per_m2": 0.31, "largest_longitudinal_d_pC_per_N": 3.5, "largest_shear_d_pC_per_N": 8.1, "size_of_hydrostatic_d_pC_per_N": 0.0, "largest_longitudinal_g_mV_m_per_N": 26.3, "largest_thickness_coupling_k2_percent": 0.5, "largest_shear_thickness_coupling_k2_percent": 2.5, "largest_clamped_film_e31f_C_per_m2": 0.36, "largest_harvesting_figure_GPa": 1.1, "e_C_per_m2": {"e14": 0.36, "e36": 0.1}, "d_pC_per_N": {"d14": 8.1, "d36": 2.0}, "elastic_constants_GPa": {"C11": 114, "C12": 64.1, "C13": 60.5, "C33": 95.1, "C44": 44.5, "C66": 50.0}}, "structure": {"cell": {"a": 5.481, "c": 10.228}, "sites": [["Hg", "4a", 0, 0, 0], ["Be", "4b", 0, 0, 0.5], ["S", "8d", 0.3182, 0.25, 0.125]], "relaxed_in": "r²SCAN", "starting_structure": "a calculated one from the Alexandria database"}, "ground_state": {"method": "r²SCAN", "program": "dft", "energy_above_hull_meV_per_atom": 45, "magnetic_order": "none"}, "notes_on_the_results": {"notes": ["The longitudinal e is largest in size along (x, y, z) = (0.58, 0.58, 0.58), at +0.31 C/m². Of that, −0.89 comes from the electrons with the atoms held, and +1.20 from the atoms' shifts.", "A plate's most nearly longitudinal thickness vibration has a coupling k² of up to 0.5%, with the plate's normal along (x, y, z) = (0.59, 0.59, 0.56). Along it, the static permittivity with the cell held is 14.7, and the stiffness against stretching is 139 GPa. A shear thickness vibration's k² is up to 2.5%, with the normal along the lattice's [110]. Its motion is along (x, y, z) = (0.00, 0.00, 1.00), with an e of 0.36 C/m² in size and a stiffness at zero field of 44.5 GPa. The static permittivity along that normal is 12.8.", "In a film that its substrate holds in the plane, the transverse coefficient e₃₁,f, which is the charge on its faces for a stretch in the plane, is up to 0.36 C/m² in size, with the film's normal along a. With that normal, e₃₁,f is −0.36 C/m² for a stretch along (x, y, z) = (0.00, 0.71, −0.71), against +0.36 for one across that. Of the −0.36, +0.71 comes from the electrons with the atoms held, and −1.07 from the atoms' shifts, to which the vibration at 140 cm⁻¹ (63% S, 25% Hg and 12% Be, by kinetic energy) gives −0.64. The harvesting figure e₃₁,f²/ε is up to 1.1 GPa, with the normal along a, where the film's relative permittivity is 12.8.", "In size, the largest longitudinal d is 3.5 pC/N, along (x, y, z) = (0.58, 0.58, 0.58). The largest voltage coefficient g of a plate with electrodes on its faces, which is d over the free crystal's permittivity, both along its normal, is 26.3 mV m/N, along (x, y, z) = (0.60, 0.60, 0.53). The largest shear coefficient of any cut is 8.1 pC/N in size, with the field along a, and the shear in the plane normal to the field. The crystal isn't polar, so an equal pressure on all sides gives no polarisation.", "The electrons' and the atoms' parts largely cancel, so e and the figures that follow from it are rough."]}, "run_times": {"this_property": ["r²SCAN DFPT Γ-point phonons, permittivity and Born charges with their ground state (8 atoms, 5×5×5 k-mesh, further k-points of its own for the field's response): 23 s on 16 vCPUs (AMD EPYC).", "r²SCAN DFPT Γ-point phonons with their ground state (8 atoms, 432 k-points): 28 s on 16 vCPUs (AMD EPYC).", "r²SCAN single point with Berry-phase polarisation, 5 runs (8 atoms, 6×6×6 k-mesh): 15 to 24 s each on 4 vCPUs (AMD EPYC), summing to 99 s.", "Together these used 20 vCPU-minutes."]}}